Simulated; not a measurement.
{"formula": "BaAg8Se6", "space_group": "R-3", "property": "Bader charges", "method": {"name": "r²SCAN+rVV10, with Bader's analysis of the density", "program": "our DFT code", "known_error": "In our tests on over 100 crystals, our DFT code's and VASP's mean charges of an element differed by 0.01 e in the median, and by about 0.3 e at most, in perchlorates, where our DFT code's match a calculation with all the electrons."}, "notes": ["A Bader charge is not an oxidation state: in a salt it's usually smaller, and in an alloy it also counts how the atoms share the space.", "Our own script averages the atoms' charges, and gives any maximum of the density on a bond between two like atoms of a non-metal or metalloid to those atoms.", "Electrons between the atoms, as in an electride, count as an atom's unless the density has a maximum there."], "values": {"mean_charges_e": {"Ag": 0.26, "Ba": 1.44, "Se": -0.59}, "mean_basin_volumes_Å3": {"Ag": 19.4, "Ba": 27.4, "Se": 30.8}}, "structure": {"cell": {"a": 7.324, "c": 23.725}, "sites": [["Ag", "6c", 0, 0, 0.4218], ["Ag", "18f", 0.036, 0.2575, 0.1402], ["Ba", "3a", 0, 0, 0], ["Se", "18f", -0.0024, 0.705, 0.7483]], "relaxed_in": "r²SCAN+rVV10", "starting_structure": "a calculated one from the Alexandria database"}, "ground_state": {"method": "r²SCAN+rVV10", "program": "our DFT code", "energy_above_hull_meV_per_atom": 109, "magnetic_order": "none"}, "notes_on_the_results": {"notes": ["The remaining notes are on the crystal's structure and ground state.", "The ground state's Fermi level lies about 0.5 eV below a gap of about 0.8 eV, with 2 holes between them for every 15 atoms."]}, "run_times": {"this_property": ["Our DFT code, r²SCAN+rVV10 single point with Bader charges (15 atoms, 245 k-points): 28 s on 16 vCPUs (Intel Xeon)."]}}